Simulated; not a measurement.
{"material": "Ag(111) on Pt₂Si(101) (ThH₂ structure)", "family": "metal films on silicides and a germanide", "design": {"metal": "Ag(111)", "substrate": "Pt2Si(101)"}, "interface": "Ag(111) on Pt₂Si(101) (ThH₂ structure)", "metal_structure": "fcc", "model": "A clean film on a clean face, at 0 K. It is strained to a common cell with at least six of its atoms to a layer, and never to a smaller one or a multiple of that, even where the two lattices match, so it usually meets the face at many different sites. The work of adhesion is the work to part them, or twice the metal's surface energy if that is less. The contact angle follows from it by the Young–Dupré equation.", "method": "r²SCAN+rVV10 with PAW at 450 eV, in the DFT code. The learned potential PET-MAD searched for the face's reconstruction and the film's placing, and DFT relaxed the lowest that it found, with the ceramic's lower half held and the film's outer layers rigid. There is no dipole correction. Each material's crystal and surface energy, and an insulator's band edges, were calculated once beforehand, and aren't among this design's timed runs.", "check_against_measurements": {"summary": "No measurement of wetting was found for these crystals, so the values are unchecked. On insulating oxides and halides, the same method's changes were 0.73 J/m² off, against 0.84 for predicting none.", "properties": {}}, "work_of_adhesion_J_per_m2": 2.27, "work_to_part_J_per_m2": 2.27, "work_to_part_before_sides_relax_J_per_m2": 2.4, "work_to_part_by_PET_MAD_J_per_m2": 1.8, "given_back_as_sides_relax_J_per_m2": {"film": 0.09, "ceramic": 0.05}, "contact_angle_degrees": 34, "metal_surface_energy_J_per_m2": 1.24, "ceramic_surface_energy_mean_of_both_faces_J_per_m2": 1.71, "first_layer_above_highest_ceramic_atom_angstrom": 2.24, "first_layer_to_nearest_ceramic_atom": {"Ag–Pt": {"least_angstrom": 2.63, "mean_angstrom": 2.77, "film_atoms": 13, "film_atoms_near_the_least": 13, "near_means_within_angstrom": 0.35}, "Ag–Si": {"least_angstrom": 2.76, "mean_angstrom": 3.2, "film_atoms": 13, "film_atoms_near_the_least": 3, "near_means_within_angstrom": 0.35}}, "in_the_top_angstrom_of_a_cell_of_the_bare_face": "1 Pt and 1 Si", "area_angstrom2": 98.0, "film_principal_strains": [0.0466, 0.0019], "angle_as_laid_between_film_shortest_in_plane_bond_and_face_shortest_repeat_degrees": 5.4, "k_mesh": [3, 3, 1], "crystals": ["Pt₂Si is indexed in I4/mmm, with a = 3.935 Å, c = 5.933 Å, as DFT relaxed it. It started from the Crystallography Open Database's entry 1539010, which PET-MAD relaxed first."], "structure_relaxed_by_PET_MAD": {"cell_angstrom": [[-7.873, -6.887, 0.0], [2.424, -10.331, 0.0], [0.0, 0.0, 28.205]], "elements": ["Pt", "Pt", "Pt", "Pt", "Pt", "Pt", "Pt", "Si", "Si", "Si", "Si", "Si", "Si", "Si", "Pt", "Pt", "Pt", "Pt", "Pt", "Pt", "Pt", "Pt", "Pt", "Pt", "Pt", "Pt", "Pt", "Pt", "Si", "Si", "Si", "Si", "Si", "Si", "Si", "Pt", "Pt", "Pt", "Pt", "Pt", "Pt", "Pt", "Pt", "Pt", "Pt", "Pt", "Pt", "Pt", "Pt", "Si", "Si", "Si", "Si", "Si", "Si", "Si", "Pt", "Pt", "Pt", "Pt", "Pt", "Pt", "Pt", "Ag", "Ag", "Ag", "Ag", "Ag", "Ag", "Ag", "Ag", "Ag", "Ag", "Ag", "Ag", "Ag", "Ag", "Ag", "Ag", "Ag", "Ag", "Ag", "Ag", "Ag", "Ag", "Ag", "Ag", "Ag", "Ag", "Ag", "Ag", "Ag", "Ag", "Ag", "Ag", "Ag", "Ag", "Ag", "Ag", "Ag", "Ag", "Ag", "Ag", "Ag", "Ag", "Ag", "Ag", "Ag", "Ag", "Ag", "Ag", "Ag", "Ag", "Ag", "Ag"], "positions_angstrom": [[-4.211, -11.161, 5.5], [-2.308, -7.718, 5.5], [-6.375, -7.718, 5.5], [-0.405, -4.274, 5.5], [-4.472, -4.274, 5.5], [-0.144, -11.161, 5.5], [1.759, -7.718, 5.5], [-6.214, -12.301, 6.004], [-4.311, -8.858, 6.004], [-0.505, -1.97, 6.004], [-2.408, -5.414, 6.004], [-4.051, -15.745, 6.004], [-2.147, -12.301, 6.004], [-0.244, -8.858, 6.004], [-4.113, -13.462, 6.941], [-2.21, -10.019, 6.941], [-6.277, -10.019, 6.941], [-0.307, -6.575, 6.941], [-4.374, -6.575, 6.941], [-2.471, -3.131, 6.941], [1.857, -10.019, 6.941], [-6.147, -12.338, 8.523], [-4.243, -8.895, 8.523], [-0.437, -2.007, 8.523], [-2.34, -5.451, 8.523], [-3.983, -15.782, 8.523], [-2.08, -12.338, 8.523], [-0.176, -8.895, 8.523], [-4.067, -13.487, 9.353], [-2.164, -10.043, 9.353], [-6.231, -10.043, 9.353], [-0.26, -6.599, 9.353], [-4.328, -6.599, 9.353], [-2.424, -3.156, 9.353], [1.903, -10.043, 9.353], [-4.163, -11.188, 10.19], [-2.264, -7.744, 10.174], [-6.33, -7.74, 10.182], [-0.361, -4.292, 10.172], [-4.422, -4.29, 10.195], [-0.106, -11.185, 10.195], [1.803, -7.743, 10.178], [-4.066, -13.502, 11.788], [-2.168, -10.038, 11.794], [-6.219, -10.055, 11.774], [-0.255, -6.599, 11.763], [-4.304, -6.604, 11.773], [-2.391, -3.156, 11.798], [1.909, -10.049, 11.781], [-4.144, -11.205, 12.746], [-2.241, -7.763, 12.716], [-6.291, -7.76, 12.697], [-0.333, -4.3, 12.708], [-4.379, -4.323, 12.741], [-0.057, -11.191, 12.756], [-6.025, -14.649, 12.723], [-6.162, -12.35, 13.352], [-4.26, -8.889, 13.374], [-0.391, -1.996, 13.383], [-2.313, -5.466, 13.364], [-3.961, -15.812, 13.353], [-2.07, -12.349, 13.311], [-0.173, -8.87, 13.346], [-3.255, -9.667, 15.768], [-1.704, -7.291, 15.491], [-0.178, -4.815, 15.457], [-6.293, -9.39, 15.492], [-4.71, -6.924, 15.464], [-2.0, -12.264, 15.952], [-0.356, -9.954, 15.801], [1.258, -7.47, 15.474], [-4.918, -11.966, 15.733], [-3.177, -4.535, 15.753], [0.885, -12.565, 15.806], [-5.318, -17.088, 15.518], [-3.658, -14.568, 15.742], [-4.944, -10.26, 18.016], [-3.309, -7.856, 17.957], [-1.637, -5.538, 17.933], [0.021, -3.173, 17.964], [-6.278, -7.65, 17.917], [-3.628, -12.953, 18.094], [-1.937, -10.525, 18.114], [-0.322, -8.136, 17.961], [-6.585, -12.678, 17.924], [-2.26, -15.624, 18.021], [-0.57, -13.254, 18.115], [1.079, -10.838, 18.052], [-5.26, -15.344, 17.952], [-6.497, -10.971, 20.352], [-4.867, -8.587, 20.352], [-3.236, -6.203, 20.352], [-1.606, -3.819, 20.352], [0.025, -1.435, 20.352], [-5.146, -13.62, 20.352], [-3.515, -11.236, 20.352], [-1.884, -8.852, 20.352], [-0.254, -6.468, 20.352], [-3.794, -16.269, 20.352], [-2.163, -13.885, 20.352], [-0.533, -11.501, 20.352], [1.098, -9.117, 20.352], [-3.422, -9.558, 22.705], [-1.792, -7.174, 22.705], [-0.161, -4.79, 22.705], [-6.404, -9.294, 22.705], [-4.774, -6.91, 22.705], [-2.07, -12.207, 22.705], [-0.44, -9.823, 22.705], [1.19, -7.439, 22.705], [-5.052, -11.942, 22.705], [-3.143, -4.526, 22.705], [0.912, -12.472, 22.705], [-5.331, -16.976, 22.705], [-3.701, -14.592, 22.705]]}, "structure_relaxed_by_DFT": {"cell_angstrom": [[-7.873, -6.887, 0.0], [2.424, -10.331, 0.0], [0.0, 0.0, 28.205]], "elements": ["Pt", "Pt", "Pt", "Pt", "Pt", "Pt", "Pt", "Si", "Si", "Si", "Si", "Si", "Si", "Si", "Pt", "Pt", "Pt", "Pt", "Pt", "Pt", "Pt", "Pt", "Pt", "Pt", "Pt", "Pt", "Pt", "Pt", "Si", "Si", "Si", "Si", "Si", "Si", "Si", "Pt", "Pt", "Pt", "Pt", "Pt", "Pt", "Pt", "Pt", "Pt", "Pt", "Pt", "Pt", "Pt", "Pt", "Si", "Si", "Si", "Si", "Si", "Si", "Si", "Pt", "Pt", "Pt", "Pt", "Pt", "Pt", "Pt", "Ag", "Ag", "Ag", "Ag", "Ag", "Ag", "Ag", "Ag", "Ag", "Ag", "Ag", "Ag", "Ag", "Ag", "Ag", "Ag", "Ag", "Ag", "Ag", "Ag", "Ag", "Ag", "Ag", "Ag", "Ag", "Ag", "Ag", "Ag", "Ag", "Ag", "Ag", "Ag", "Ag", "Ag", "Ag", "Ag", "Ag", "Ag", "Ag", "Ag", "Ag", "Ag", "Ag", "Ag", "Ag", "Ag", "Ag", "Ag", "Ag", "Ag", "Ag", "Ag"], "positions_angstrom": [[-4.211, -11.161, 5.5], [-2.308, -7.718, 5.5], [-6.375, -7.718, 5.5], [-0.405, -4.274, 5.5], [-4.472, -4.274, 5.5], [-0.144, -11.161, 5.5], [1.759, -7.718, 5.5], [-6.214, -12.301, 6.004], [-4.311, -8.858, 6.004], [-0.505, -1.97, 6.004], [-2.408, -5.414, 6.004], [-4.051, -15.745, 6.004], [-2.147, -12.301, 6.004], [-0.244, -8.858, 6.004], [-4.113, -13.462, 6.941], [-2.21, -10.019, 6.941], [-6.277, -10.019, 6.941], [-0.307, -6.575, 6.941], [-4.374, -6.575, 6.941], [-2.471, -3.131, 6.941], [1.857, -10.019, 6.941], [-6.147, -12.338, 8.523], [-4.243, -8.895, 8.523], [-0.437, -2.007, 8.523], [-2.34, -5.451, 8.523], [-3.983, -15.782, 8.523], [-2.08, -12.338, 8.523], [-0.176, -8.895, 8.523], [-4.067, -13.487, 9.353], [-2.164, -10.043, 9.353], [-6.231, -10.043, 9.353], [-0.26, -6.599, 9.353], [-4.328, -6.599, 9.353], [-2.424, -3.156, 9.353], [1.903, -10.043, 9.353], [-4.153, -11.194, 10.189], [-2.256, -7.75, 10.172], [-6.32, -7.746, 10.186], [-0.351, -4.298, 10.168], [-4.414, -4.298, 10.194], [-0.096, -11.19, 10.195], [1.814, -7.75, 10.177], [-4.051, -13.516, 11.772], [-2.142, -10.049, 11.776], [-6.196, -10.074, 11.76], [-0.234, -6.615, 11.739], [-4.282, -6.617, 11.762], [-2.372, -3.175, 11.777], [1.927, -10.062, 11.767], [-4.121, -11.227, 12.744], [-2.214, -7.781, 12.704], [-6.261, -7.78, 12.707], [-0.308, -4.321, 12.687], [-4.348, -4.348, 12.742], [-0.024, -11.208, 12.754], [-5.996, -14.668, 12.711], [-6.141, -12.373, 13.324], [-4.226, -8.913, 13.332], [-0.364, -2.022, 13.338], [-2.277, -5.49, 13.33], [-3.931, -15.831, 13.318], [-2.037, -12.368, 13.243], [-0.139, -8.886, 13.312], [-3.243, -9.678, 15.704], [-1.694, -7.312, 15.433], [-0.183, -4.826, 15.395], [-6.282, -9.415, 15.415], [-4.707, -6.934, 15.384], [-2.003, -12.276, 15.868], [-0.355, -9.979, 15.738], [1.273, -7.483, 15.425], [-4.887, -11.976, 15.67], [-3.189, -4.54, 15.677], [0.877, -12.584, 15.725], [-5.327, -17.105, 15.437], [-3.658, -14.582, 15.683], [-4.942, -10.255, 17.906], [-3.314, -7.853, 17.843], [-1.642, -5.537, 17.822], [0.022, -3.174, 17.851], [-6.279, -7.65, 17.799], [-3.628, -12.955, 17.992], [-1.941, -10.531, 18.008], [-0.324, -8.143, 17.852], [-6.585, -12.679, 17.812], [-2.264, -15.624, 17.915], [-0.574, -13.255, 18.006], [1.081, -10.853, 17.944], [-5.265, -15.354, 17.85], [-6.5, -10.968, 20.202], [-4.87, -8.584, 20.202], [-3.239, -6.2, 20.202], [-1.608, -3.816, 20.202], [0.022, -1.432, 20.202], [-5.148, -13.617, 20.202], [-3.518, -11.233, 20.202], [-1.887, -8.849, 20.202], [-0.257, -6.465, 20.202], [-3.797, -16.266, 20.202], [-2.166, -13.882, 20.202], [-0.536, -11.498, 20.202], [1.095, -9.114, 20.202], [-3.425, -9.555, 22.555], [-1.794, -7.171, 22.555], [-0.164, -4.787, 22.555], [-6.407, -9.29, 22.555], [-4.776, -6.906, 22.555], [-2.073, -12.204, 22.555], [-0.443, -9.82, 22.555], [1.188, -7.436, 22.555], [-5.055, -11.939, 22.555], [-3.146, -4.522, 22.555], [0.909, -12.469, 22.555], [-5.334, -16.972, 22.555], [-3.704, -14.588, 22.555]]}, "run_times": ["search of a film's placings with PET-MAD (115 atoms): 53 s on 16 vCPUs (AMD EPYC).", "r²SCAN+rVV10 relaxation of a slab, 5 runs (52 to 115 atoms): 59 to 320 s each on 16 vCPUs (AMD EPYC, Intel Xeon)."]}